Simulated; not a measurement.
{"formula": "InF3", "space_group": "R-3c", "property": "spin–orbit splittings at the band edges", "method": {"name": "r²SCAN with spin–orbit coupling", "program": "dft", "known_error": "In our tests on 11 semiconductors with no atom heavier than tellurium, r²SCAN's split-off energies were typically 5% under the measured ones (in Carrier and Wei, arXiv:cond-mat/0403409), while its gaps are usually too narrow, and its spin splittings have had only one test against measurement (Sakano et al., arXiv:1205.3005)."}, "notes": ["The bands, and so the gap, were made self-consistent with spin–orbit coupling, with no atom moved.", "The crystal has an inversion, which with time reversal keeps every level twofold, so no band's spins are split.", "Coordinates of k are in the reciprocal axes of the conventional cell.", "The remaining notes are on the crystal's structure and ground state.", "The gap of a halide in r²SCAN is typically 25 to 35% too narrow, by our tests."], "values": {"r²SCAN_gap_without_the_coupling_eV": 5.13, "r²SCAN_gap_with_the_coupling_eV": 5.13, "valence_top_at": "zone-boundary point k = (0, 0.5, 1)", "conduction_bottom_at": "Γ", "valence_spin_splitting_meV": 0, "valence_spin_splitting_coefficient_α_eV_Å": 0, "conduction_spin_splitting_meV": 0, "conduction_spin_splitting_coefficient_α_eV_Å": 0}, "measured": ["Measured: band gap 8.2 eV."], "structure": {"cell": {"a": 5.296, "c": 14.602}, "sites": [["In", "6b", 0, 0, 0], ["F", "18e", 0.3671, 0, 0.25]], "relaxed_in": "r²SCAN", "starting_structure": "a measured one from the Crystallography Open Database"}, "ground_state": {"method": "r²SCAN", "program": "dft", "energy_above_hull_meV_per_atom": 0, "magnetic_order": "none"}, "notes_on_the_results": {"notes": ["Without the coupling, neither edge is a threefold level that lies clear of the other bands, so no split-off energy is given."]}, "run_times": {"this_property": ["r²SCAN+SOC single point with band energies (8 atoms, 108 k-points, with a search for the band edges): 12 s on 16 vCPUs (AMD EPYC)."]}}